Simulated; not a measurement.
{"formula": "ScPd8Te2", "space_group": "Immm", "property": "optical response and colour of a metal", "method": {"name": "r²SCAN", "program": "dft", "known_error": "In our tests on 21 metals, its reflectance near 633 nm missed the measured one by 4 percentage points in the median, but by 19 to 28 in copper, TiN and AuAl₂, and in an earlier test by 38 in VN."}, "notes": ["The spectrum is that of independent particles, without local fields or spin–orbit coupling. The free electrons' damping isn't calculated, but taken as 0.1 eV. The transitions between bands are smeared by 0.1 eV, and their lifetimes, which would smooth peaks and dips, are left out.", "A reflectance is a flat surface's at normal incidence, and the colour is that of its mirror reflection in daylight. They and ε are means over polarisations. The film is free-standing and has that mean ε, and the sunlight is AM1.5G. The sphere is far smaller than the wavelength, and a value for a range is a mean over photon energy.", "The lowest plasmon is taken as the first energy at which ε₁ rises through zero with an ε₂ under 2, or under 5 if that zero is sharp. The strongest peak of energy loss can lie far higher. Over 8 eV ε₁ often grazes zero, so the plasmon can be many eV wide, and another zero could have counted. Its energy hasn't been tested against measurement."], "structure": {"cell": {"a": 4.037, "b": 7.407, "c": 12.695}, "sites": [["Sc", "2a", 0, 0, 0], ["Pd", "4h", 0, 0.2259, 0.5], ["Pd", "4j", 0.5, 0, 0.1479], ["Pd", "8l", 0, 0.2593, 0.1671], ["Te", "4i", 0, 0, 0.3358]], "relaxed_in": "r²SCAN", "starting_structure": "a calculated one from the Alexandria database"}, "values": {"unscreened_plasma_energy_of_free_electrons_eV": 3.14, "least_unscreened_plasma_energy_over_polarisations_eV": 2.68, "polarisation_of_plasmon_and_onset": "along b", "lowest_plasmon_eV": 11.27, "interband_onset_eV": null, "reflectance_percent": {"450 nm": 51, "550 nm": 50, "633 nm": 52, "650 nm": 52}, "permittivity_at_633_nm": {"ε1": 2.5, "ε2": 21}, "interband_ε2": {"0.5 eV": 60, "0.75 eV": 33, "1 eV": 30, "1.25 eV": 27, "1.5 eV": 23, "2 eV": 21, "3 eV": 13, "5 eV": 7.3}, "colour_CIELAB": {"L*": 77, "a*": 2, "b*": 0, "C*": 2}, "sunlight_absorbed_by_an_opaque_piece_percent": 45, "daylight_through_a_10_nm_film_percent": 24, "width_of_hyperbolic_range_eV": 0.0, "absorption_of_a_small_sphere_in_water_um2_per_um3": {"400 to 700 nm": 15, "700 to 1350 nm": 5.6}, "mean_interband_ε2_from_800_to_2500_nm": 32}, "ground_state": {"method": "r²SCAN", "program": "dft", "energy_above_hull_meV_per_atom": 47, "magnetic_order": "none"}, "notes_on_the_results": {"notes": ["The free electrons' plasma energy is 3.14 eV (2.7 along a, 3.8 along b and 2.8 along c). The plasmon is given for light polarised along b, where the crystal conducts best. That polarisation's ε₁ first rises through zero at 1.72 eV, but with an ε₂ of 19 that is too damped to count as a plasmon. The lowest zero that is sharp, or has little loss, is the plasmon at 11.27 eV.", "For light polarised along b, the ε₂ of the transitions between bands is already over 1 at 0.3 eV, the lowest energy that is looked at, so no onset is given. A clear window, in which it stays under 1 just above the plasmon, is looked for only where the plasmon lies under 5 eV.", "The absorption of a small sphere of it in water has no strong, clear peak between 0.5 and 5 eV, but rises to 71 μm² per μm³ by 5 eV. The sphere's plasmon needs ε₁ near −3.5 and a small ε₂.", "From 0.80 eV to 1.72 eV, ε₁ is negative for one polarisation and positive for another, and that is the widest of several such stretches. But to count as hyperbolic it has to be larger in size than ε₂ in both, and no such range is 0.05 eV wide. Within that stretch it comes nearest at 1.24 eV, where ε is 7.7 + 28i along a, −6.6 + 30i along b and 1.7 + 24i along c."]}, "run_times": {"this_property": ["r²SCAN single point with independent-particle optics (11 atoms, 324 k-points, 162-point k-mesh for the optics, 197 bands, k·p interpolation between the k-points): 3.2 min on 4 vCPUs (Intel Xeon)."]}}